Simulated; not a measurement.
{"formula": "YRuAl", "space_group": "Pnma", "property": "relaxed structure and formation energy", "method": {"name": "r²SCAN", "program": "our DFT code", "known_error": "On alloys and other crystals with few anions or none in our tests, it missed measured formation enthalpies by 0.05 eV per atom and volumes by 1.5% on average. Its competing phases and elements may have used any of our builds. Put on one zero, their energies agreed within 0.13 meV per atom in nine of ten, but about one magnetic run in fifty ended in another state."}, "notes": ["A learned potential took the relaxation's first steps, and DFT finished it. No distortion of lower symmetry was looked for, except any that an order of spins or orbitals brings, so the crystal may be unstable against one.", "The hull is built from a list of measured and predicted phases of these elements, in the same method. Most of those were relaxed by a learned potential and then loosely by DFT, which in a few left the potential's cell as it was.", "In our tests the cohesive energies of 22 transition metals missed by 0.4 eV per atom on average, and a compound carries its elements' errors in proportion.", "The states at the Fermi level are averaged over about 0.1 eV.", "The formation energy is relative to hcp Y (ferromagnetic in r²SCAN, unlike the real metal; the moments lower that metal by about 40 meV per Y atom), hcp Ru and fcc Al."], "values": {"formation_energy_eV_per_atom": -0.595, "energy_above_hull_meV_per_atom": 9, "cohesive_energy_eV_per_atom": 5.26, "band_gap_eV": 0.0, "states_at_fermi_level_per_eV_per_atom": 0.64, "unenhanced_sommerfeld_coefficient_mJ_per_K2_per_mol_of_atoms": 1.5, "density_g_per_cm3": 6.35, "volume_Å3_per_atom": 18.92, "magnetic_order": "none", "dimensions_of_bonding": 3, "is_polar": false, "nearest_neighbours_Å": {"Ru–Al": 2.58, "Y–Ru": 2.9}, "neighbours": {"Y": "5 Ru (2 at 2.90, 2 at 2.94 and 1 at 2.99 Å), 6 Al at 3.14 to 3.31 Å and 4 Y (2 at 3.53 and 2 at 3.67 Å)", "Ru": "4 Al (2 at 2.58, 1 at 2.61 and 1 at 2.72 Å) and 5 Y (2 at 2.90, 2 at 2.94 and 1 at 2.99 Å)", "Al": "4 Ru (2 at 2.58, 1 at 2.61 and 1 at 2.72 Å), 2 Al at 2.93 Å and 6 Y at 3.14 to 3.31 Å [distorted cuboctahedron]"}, "shortest_distances_of_other_pairs_Å": {"Ru–Ru": 4.0}, "lowest_mixture_of_other_formulas": [{"formula": "Y6Ru5Al7", "space_group": "P6_3/mcm", "share_of_atoms": 0.6, "formation_energy_eV_per_atom": -0.647, "structure_is_by_analogy": true}, {"formula": "Y2Ru2Al", "space_group": "Immm", "share_of_atoms": 0.333, "formation_energy_eV_per_atom": -0.506, "structure_is_from": "OQMD"}, {"formula": "RuAl", "space_group": "Pm-3m", "share_of_atoms": 0.067, "formation_energy_eV_per_atom": -0.712, "structure_is_from": "the Materials Project"}], "energy_above_that_mixture_meV_per_atom": 9}, "structure": {"cell": {"a": 6.964, "b": 4.043, "c": 8.065}, "sites": [["Y", "4c", 0.0297, 0.25, 0.1777], ["Ru", "4c", 0.2724, 0.25, 0.8717], ["Al", "4c", 0.1377, 0.25, 0.5555]], "relaxed_in": "r²SCAN", "before_relaxation": {"source": "a calculated one from the Open Quantum Materials Database", "space_group": "Pnma", "cell": {"a": 7, "b": 4.094, "c": 8.06}, "sites": [["Y", "4c", 0.0293, 0.25, 0.1785], ["Ru", "4c", 0.2728, 0.25, 0.8745], ["Al", "4c", 0.1401, 0.25, 0.5582]]}}, "notes_on_the_results": {"notes": ["An estimate puts this formula's other structure higher. It rests on a stored DFT result in VASP's r²SCAN, shifted by a fit to the scale of our DFT code's r²SCAN. Only the shift depends on a structure that a learned potential relaxed.", "The relaxed crystal is itself among the listed phases, one from OQMD.", "No lower state came from starting with parallel or opposed spins."]}, "run_times": {"relaxation_and_ground_state": ["The learned potential PET-MAD, first guess at the structure, which DFT may not use (12 atoms): 12 s on 4 vCPUs (AMD EPYC).", "Our DFT code, r²SCAN single point, 9 runs (12 atoms): from 9 s (144 k-points, light settings) to 41 s (144 k-points, spin-polarised, light settings) on 4 vCPUs (AMD EPYC), summing to 3.4 min.", "Our DFT code, r²SCAN single point, 3 runs (spin-polarised, light settings): from 10 s (12 atoms, 144 k-points) to 22 s (24 atoms, 96 k-points) on 16 vCPUs (AMD EPYC), summing to 50 s.", "Our DFT code, r²SCAN relaxation (12 atoms, 168 k-points, 5 steps): 11 s on 16 vCPUs (AMD EPYC).", "Our DFT code, r²SCAN single point with band energies (12 atoms, 200 k-points, bands at 184 k-points): 9 s on 16 vCPUs (AMD EPYC).", "Together these used 33 vCPU-minutes."]}}